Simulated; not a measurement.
{"formula": "RbAl(SO4)2", "space_group": "C2/m", "property": "spin–orbit splittings at the band edges", "method": {"name": "r²SCAN with spin–orbit coupling", "program": "dft", "known_error": "In our tests on 11 semiconductors with no atom heavier than tellurium, r²SCAN's split-off energies were typically 5% under the measured ones (in Carrier and Wei, arXiv:cond-mat/0403409), while its gaps are usually too narrow, and its spin splittings have had only one test against measurement (Sakano et al., arXiv:1205.3005)."}, "notes": ["The bands, and so the gap, were made self-consistent with spin–orbit coupling, with no atom moved.", "The crystal has an inversion, which with time reversal keeps every level twofold, so no band's spins are split.", "Coordinates of k are in the reciprocal axes of the conventional cell.", "The remaining notes are on the crystal's structure and ground state.", "The gap in r²SCAN is typically 20 to 30% too narrow, by our tests."], "values": {"r²SCAN_gap_without_the_coupling_eV": 6.55, "r²SCAN_gap_with_the_coupling_eV": 6.55, "valence_top_at": "zone-boundary point k = (1, 0, 0)", "conduction_bottom_at": "Γ", "valence_spin_splitting_meV": 0, "valence_spin_splitting_coefficient_α_eV_Å": 0, "conduction_spin_splitting_meV": 0, "conduction_spin_splitting_coefficient_α_eV_Å": 0}, "structure": {"cell": {"a": 8.043, "b": 5.035, "c": 8.182, "beta": 95.52}, "sites": [["Rb", "2a", 0, 0, 0], ["Al", "2c", 0, 0, 0.5], ["S", "4i", 0.3699, 0, 0.6866], ["O", "4i", 0.2288, 0, 0.5579], ["O", "4i", 0.32, 0, 0.8519], ["O", "8j", 0.0256, 0.2611, 0.3368]], "relaxed_in": "r²SCAN", "starting_structure": "a calculated one from the Open Quantum Materials Database"}, "ground_state": {"method": "r²SCAN", "program": "dft", "energy_above_hull_meV_per_atom": 0, "magnetic_order": "none"}, "notes_on_the_results": {"notes": ["Without the coupling, neither edge is a threefold level that lies clear of the other bands, so no split-off energy is given."]}, "run_times": {"this_property": ["r²SCAN+SOC single point with band energies (12 atoms, 64 k-points, with a search for the band edges over many further k-points): 8 s on 16 vCPUs (Intel Xeon)."]}}